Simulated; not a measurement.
{"formula": "AgAuCl4", "space_group": "C2/c", "property": "point defect", "of": {"defect": "Ag on Au's site"}, "method": {"name": "DD-RSH-CAM supercell at one k-point, with the atoms held where r²SCAN+rVV10 left them after a search in PBEsol, and corrected for its size", "program": "VASP 6.6.1, with our DFT code for the band gap and the permittivities, and pydefect 0.10.1 for the correction"}, "notes": ["Charges from 0 to −4 were calculated, in a supercell of 60 atoms whose images lie 11.8 Å apart. There, at one mean-value k-point, away from Γ, VASP relaxed 15 defect structures with PBEsol, and then, with r²SCAN+rVV10, the best at each charge that the defect held. A relaxation stops, often at its first step in the second functional, once it is predicted to gain under 4 meV more in the first or 8 meV in the second, and that gain is counted. One that runs out of steps may have up to 50 meV left. The size correction (after Kumagai and Oba) uses a static permittivity of 5.8 to 8.4 by axis.", "Each charge's spin was chosen at a k-point that splits degenerate levels, and in PBEsol unless another came close there, so a higher one may be the true one. Only the nearest neighbours are listed, so longer bonds may be left out.", "The remaining notes are on the crystal's structure and ground state.", "r²SCAN+rVV10 puts Cu's and Ag's filled d levels too high, so such a compound's gap is typically 1 to 2 eV too narrow, and can close."], "caution": "Some of these results are doubtful; see the notes after them.", "structure": {"cell": {"a": 12.405, "b": 4.024, "c": 13.041, "beta": 117.84}, "sites": [["Ag", "4e", 0, 0.4836, 0.25], ["Au", "4a", 0, 0, 0], ["Cl", "8f", 0.1206, 0.016, 0.4087], ["Cl", "8f", 0.1404, 0.3197, 0.6502]], "relaxed_in": "r²SCAN+rVV10", "starting_structure": "a measured one from the Crystallography Open Database"}, "values": {"host_band_gap_eV": 2.89, "stable_charges": [0, -1], "further_charges_may_be_stable": true, "transition_levels": [{"charges": "0/-1", "above_valence_band_eV": 1.76, "below_conduction_band_eV": 1.14}]}, "ground_state": {"method": "r²SCAN+rVV10", "program": "our DFT code", "energy_above_hull_meV_per_atom": 0, "magnetic_order": "none"}, "notes_on_the_results": {"notes": ["VASP then ran DD-RSH-CAM on three of the defect's structures and on the perfect cell, with the atoms held. Those are the states that were stable in r²SCAN or might become so, with any other spin that lay lowest in PBEsol but that neither of the two could hold, and the hybrid hasn't tested any other charge. The valence-band top is the perfect cell's highest level, moved by r²SCAN's step from its k-point to the true top, and the gap of 2.9 eV is DD-RSH-CAM's by our DFT code. These values leave out spin–orbit coupling, which widens the ground state's gap by 0.03 eV. DD-RSH-CAM's share of exact exchange falls from 100% at short range to 21% at long range, which is the inverse of the crystal's electronic permittivity, and is half way between at 0.4 Å. Where a band edge is made of d levels whose shell isn't full, DD-RSH-CAM's gap can be far too wide: by 1 to 3 eV in the monoxides from MnO to NiO (Liu et al., 2020, J. Phys.: Condens. Matter 32, 015502). In our tests it is 0.7 eV too wide in TiO₂, whose shell is empty, and in LiCoO₂, whose cobalt has no moment, it is 6.5 eV where HSE06 gives 4.2.", "As the Fermi level rises through the gap, the defect's charge goes from 0 to −1. (0/−1) lies 1.76 eV above the valence-band top and 1.14 eV below the conduction-band bottom. No positive state was found to be stable in the gap.", "Counting from the valence-band top, the study from r²SCAN+rVV10's energies, in HSE06's gap of 1.8 eV, has (0/−1) at 1.27 eV. That puts (0/−1) 0.50 eV below HSE06's conduction-band bottom.", "At a charge of −1, with one unpaired electron and 42% of the atoms' spin on one Ag, it has 4 Cl at 2.44 Å, where Au had 4 Cl at 2.31 Å. At a charge of 0, it has 4 Cl at 2.34 Å, where Au had 4 Cl at 2.31 Å.", "Where Ag has a partly filled d or f shell, its levels are less sure, since its structures and spins come from semilocal functionals, and a hybrid too can misplace such a shell. No run was made at a positive charge, since the search stops where PBEsol shows no level of the defect's own for more holes, so such a state isn't ruled out."], "on_the_method": {"known_error": "This sort of defect wasn't checked systematically, but donors' levels deeper than 0.1 eV were 0.4 eV from measured ones on average, and anion vacancies' 0.2 eV."}}, "run_times": {"this_property": ["Our DFT code, r²SCAN DFPT permittivity and Born charges with their ground state (12 atoms, 162 k-points, further k-points of its own for the field's response): 59 s on 16 vCPUs (AMD EPYC).", "Our DFT code, RPA@r²SCAN dielectric matrix at one q-point with its ground state (12 atoms, 3 k-points, 1,201 empty bands, 150 eV screening cutoff): 24 s on 16 vCPUs (Intel Xeon).", "Our DFT code, DD-RSH-CAM single point (12 atoms, 64 k-points): 3.2 min on 16 vCPUs (Intel Xeon).", "Our DFT code, DD-RSH-CAM's screened stand-in single point with band energies (12 atoms, 64 k-points, bands at 1 k-point): 3.1 min on 16 vCPUs (Intel Xeon).", "Our DFT code, r²SCAN single point, 2 runs (12 atoms): 18 s (36 k-points) and 40 s (162 k-points) on 4 vCPUs (AMD EPYC).", "Our DFT code, r²SCAN single point with band energies (12 atoms, 108 k-points, bands at 146 k-points): 13 s on 16 vCPUs (AMD EPYC).", "Our DFT code, r²SCAN single point with band energies (12 atoms, 108 k-points, bands at 5 k-points): 27 s on 4 vCPUs (AMD EPYC).", "Our DFT code, HSE06 single point with band energies (12 atoms, 64 k-points, bands at 1 k-point): 3.6 min on 16 vCPUs (Intel Xeon).", "Our DFT code, r²SCAN single point with band energies (12 atoms, 100 k-points, bands at 4 k-points): 12 s on 4 vCPUs (Intel Xeon).", "Our DFT code, r²SCAN DFPT Γ-point phonons, permittivity and Born charges with their ground state (12 atoms, 162 k-points, further k-points of its own for the field's response): 90 s on 16 vCPUs (Intel Xeon).", "pydefect, finite-size charge corrections, 16 runs: 2 to 3 s each on 4 vCPUs (AMD EPYC), summing to 43 s.", "Its runs, timed or not, include those on the perfect crystal, and the semilocal search for the defect's structures."]}}